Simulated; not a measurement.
{"formula": "YbOsO3", "space_group": "Cmcm", "property": "plasma frequency and Fermi velocity", "method": {"name": "r²SCAN", "program": "The DFT code and BoltzTraP2 26.3.1", "known_error": "In our tests on 28 metals, its plasma frequencies missed the measured ones by 13% in the median and were mostly too high, most of all in the magnets Fe and FeSn, at 1.7 and 2.6 times the measured."}, "notes": ["BoltzTraP2 interpolated the bands from 1326 irreducible k-points. The sums over the Fermi surface are at 300 K, without spin–orbit coupling. The plasma frequency is Drude's, unscreened. All electrons are taken to have one mean free path λ, which isn't calculated. Correlations that make electrons heavier are left out.", "These are the figures of the magnetic order that is given, and can change much with that order.", "The remaining notes are on the crystal's structure and ground state.", "r²SCAN binds trivalent Yb too weakly, by about 0.6 eV for each Yb atom beyond its usual error, and divalent YbCl₂ by 0.4, in our tests against measurement. It also puts Yb's filled 4f levels too high, which narrows the gap of a compound of divalent Yb or closes it.", "The magnetic orders were compared without spin–orbit coupling, which is strong on Os, and can change which is lowest.", "r²SCAN can give a metal moments that are too large, or that the real one lacks, and can choose the wrong order."], "caution": "The crystal's structure or ground state is in some doubt; see the notes after the results.", "structure": {"cell": {"a": 3.242, "b": 9.586, "c": 7.248}, "sites": [["Yb", "4c", 0, 0.2428, 0.25], ["Os", "4a", 0, 0, 0], ["O", "4c", 0, 0.9139, 0.25], ["O", "8f", 0, 0.3705, 0.5514]], "relaxed_in": "r²SCAN", "starting_structure": "a calculated one from the Alexandria database"}, "values": {"plasma_frequency_eV": 1.28, "rms_fermi_velocity_1e5_m_per_s": 0.76, "resistivity_times_mean_free_path_1e-16_ohm_m2": 32.7, "lowest_plasma_frequency_eV": 0.26, "highest_plasma_frequency_eV": 1.76, "resistivity_times_mean_free_path_along_best_axis_1e-16_ohm_m2": 20.9, "resistivity_times_mean_free_path_along_worst_axis_1e-16_ohm_m2": 395, "spin_polarisation_of_current_percent": 8}, "ground_state": {"method": "r²SCAN", "program": "dft", "energy_above_hull_meV_per_atom": 171, "magnetic_order": "ferrimagnetic", "kind_of_order_is_decided_in_this_method": false}, "notes_on_the_results": {"notes": ["The plasma frequency is 1.76 eV along a, 1.33 along c and 0.26 along b, with a root mean square of 1.28.", "The resistivity times λ is 20.9 × 10⁻¹⁶ Ω m² along a, 24.1 along c and 395 along b, with a harmonic mean of 32.7.", "The mean plasma frequency is 0.94 eV for the majority spin and 0.87 eV for the minority spin, which add in squares. In these sums the two spins have 0.09 and 1.12 states per eV and atom, with root-mean-square velocities of 2.06 and 0.54 × 10⁵ m/s. With one relaxation time, the current's spin polarisation is 8%, in favour of the majority spin.", "The remaining notes are on the crystal's structure and ground state.", "The magnetic order is undecided, since the lowest states are too close to rank with confidence.", "With an open 4f shell on Yb, the crystal may really have a gap: in our tests r²SCAN left none in NaYbS₂, to which HSE06 gave 2.2 eV."]}, "run_times": {"this_property": ["r²SCAN single point with band energies, 6 runs (10 atoms, 800 k-points, spin-polarised): from 22 s (bands at 663 k-points) to 67 s (bands at 208 k-points) on 16 vCPUs, summing to 4.0 min.", "BoltzTraP2, band interpolation and Boltzmann transport, 3 runs (10 atoms, 9 bands): from 4 s (473 irreducible k-points) to 10 s (1,326 irreducible k-points) on 4 vCPUs (Intel Xeon), summing to 19 s.", "Together these used 64 vCPU-minutes."]}}